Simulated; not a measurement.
{"formula": "Mg4NiPtIn2", "space_group": "P-6m2", "property": "optical response and colour of a metal", "method": {"name": "r²SCAN", "program": "dft", "known_error": "In our tests on 21 metals, its reflectance near 633 nm missed the measured one by 4 percentage points in the median, but by 19 to 28 in copper, TiN and AuAl₂, and in an earlier test by 38 in VN."}, "notes": ["The spectrum is that of independent particles, without local fields or spin–orbit coupling. The free electrons' damping isn't calculated, but taken as 0.1 eV. The transitions between bands are smeared by 0.1 eV, and their lifetimes, which would smooth peaks and dips, are left out.", "A reflectance is a flat surface's at normal incidence, and the colour is that of its mirror reflection in daylight. They and ε are means over polarisations. The film is free-standing and has that mean ε, and the sunlight is AM1.5G. The sphere is far smaller than the wavelength, and a value for a range is a mean over photon energy.", "The lowest plasmon is taken as the first energy at which ε₁ rises through zero with an ε₂ under 2, or under 5 if that zero is sharp. The strongest peak of energy loss can lie far higher. Over 8 eV ε₁ often grazes zero, so the plasmon can be many eV wide, and another zero could have counted. Its energy hasn't been tested against measurement."], "structure": {"cell": {"a": 4.571, "c": 8.419}, "sites": [["Mg", "2g", 0, 0, 0.325], ["Mg", "2h", "1/3", "2/3", 0.171], ["Ni", "1a", 0, 0, 0], ["Pt", "1d", "1/3", "2/3", 0.5], ["In", "1e", "2/3", "1/3", 0], ["In", "1f", "2/3", "1/3", 0.5]], "relaxed_in": "r²SCAN", "starting_structure": "a calculated one from the Open Quantum Materials Database"}, "values": {"unscreened_plasma_energy_of_free_electrons_eV": 5.41, "least_unscreened_plasma_energy_over_polarisations_eV": 4.02, "polarisation_of_plasmon_and_onset": "across c", "lowest_plasmon_eV": 12.9, "interband_onset_eV": null, "reflectance_percent": {"450 nm": 55, "550 nm": 59, "633 nm": 57, "650 nm": 56}, "permittivity_at_633_nm": {"ε1": -2.4, "ε2": 21}, "interband_ε2": {"0.5 eV": 43, "0.75 eV": 22, "1 eV": 14, "1.25 eV": 12, "1.5 eV": 20, "2 eV": 21, "3 eV": 12, "5 eV": 5.0}, "plasmonic_quality_−ε1/ε2_at_633_nm": 0.11, "colour_CIELAB": {"L*": 81, "a*": -1, "b*": 3, "C*": 3}, "sunlight_absorbed_by_an_opaque_piece_percent": 38, "daylight_through_a_10_nm_film_percent": 23, "width_of_hyperbolic_range_eV": 0.02, "absorption_of_a_small_sphere_in_water_um2_per_um3": {"400 to 700 nm": 17, "700 to 1350 nm": 5.8}, "mean_interband_ε2_from_800_to_2500_nm": 20}, "ground_state": {"method": "r²SCAN", "program": "dft", "energy_above_hull_meV_per_atom": 27, "magnetic_order": "none"}, "notes_on_the_results": {"notes": ["The free electrons' plasma energy is 5.41 eV (6.0 across c and 4.0 along c). The plasmon is given for light polarised across c, where the crystal conducts best. With the transitions between bands, the lowest plasmon lies at 12.90 eV, where that polarisation's ε₁ rises through zero and ε₂, with the free electrons' part, is 0.53.", "Up to 8 eV, the mean ε₂ of the transitions between bands has a local peak of 26 at 1.7 eV. For light polarised across c, the ε₂ of the transitions between bands is already over 1 at 0.3 eV, the lowest energy that is looked at, so no onset is given. A clear window, in which it stays under 1 just above the plasmon, is looked for only where the plasmon lies under 5 eV.", "At 633 nm, depending on the polarisation, it reflects 56% across c and 59% along c, a contrast of 3 points.", "The absorption of a small sphere of it in water has no strong, clear peak between 0.5 and 5 eV, but rises to 105 μm² per μm³ by 5 eV. The sphere's plasmon needs ε₁ near −3.5 and a small ε₂.", "From 0.97 eV to 1.72 eV, ε₁ is negative for one polarisation and positive for another. But to count as hyperbolic it has to be larger in size than ε₂ in both, and no such range is 0.05 eV wide. Within that stretch it comes nearest at 1.23 eV, where ε is −16 + 15i across c and 12 + 11i along c."]}, "run_times": {"this_property": ["r²SCAN single point with independent-particle optics (8 atoms, 500 k-points, 107 bands, k·p interpolation between the k-points): 75 s on 4 vCPUs (AMD EPYC)."]}}